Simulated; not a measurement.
{"film": "amorphous In–Ga–Zn oxide (In:Ga:Zn = 3:1:2)", "defect": "one added H", "method": "Plane-wave PAW DFT in VASP 6.6.1, with the potentials In_d, Ga_d_GW, Zn, O and H, at 450 eV, in a periodic amorphous cell of about 72 metal atoms, made self-consistent at the one k-point (¼, ¼, ¼). Each run begins with a rough one in PBEsol, which in a charged cell gives a BRMIX warning, as it starts from neutral atoms. Every run is a single point at a structure that r²SCAN relaxed in our DFT code, in a cell that a learned potential had quenched. A defect's structure is a minimum from a search about one site. It needn't be the lowest there, nor its charge the stable one. The cell has one defect for about 100 O, and a uniform background cancels any charge. Its O are matched to the perfect film's by the least movement, which also names any vacant site, and a distance from the defect is from the nearest of that site and its H. r²SCAN and LAK are meta-GGAs, and HSE06 is a screened hybrid. A quadrupole coupling, as NMR sees it, is C_Q = eQV_zz/h, where V_zz is the largest principal value in size of the electric field gradient at the nucleus, with the atoms at rest and no spin. η is that tensor's asymmetry, from 0 to 1, and near 1 the sign of C_Q means little. Q is 2.85783 for ²H, −25.58 for ¹⁷O, 772 for ¹¹⁵In, 107 for ⁷¹Ga and 122 for ⁶⁷Zn, in mb (Pyykkö, Mol. Phys. 116, 1328, 2018), the last good to 8%. The cores are frozen, so their polarisation is left out. The atoms described are any H, any hydroxyl's O, the nearest metal to any H on metal and, where electrons are trapped, the nearby metal or pair of metals whose spheres gain most s electrons in r²SCAN. Beside an H, those must also match the metals that hold the electrons in our DFT code. If that leaves no O or no metal, the most changed one is added, which is that within 4 Å whose 1s level the defect moves most, up or down. In, Ga and Zn count as bonded to O within 2.65, 2.35 and 2.5 Å, and to H within 2.45, 2.2 and 2.25, and H to O within 1.3.", "film's_making": "The film is modelled by 7 cubic, periodic and stoichiometric cells of 168 atoms, with no surface and no hydrogen of their own. A learned potential cooled each from a melt, at 10 K/ps from 1,900 to 700 K, at no pressure. 1 more of this film's cells was dropped for beginning to crystallise. r²SCAN relaxed the cells to zero pressure, though a cube keeps a shear stress of about 1 GPa, and aged them: it put a vacancy (neutral, and +2) or a proton at each O, or a hydride beside each metal atom, relaxed, undid that and relaxed again, and kept any form that was over 0.04 eV lower with no O–O or metal–metal bond. A wider search can still find lower ones. A sputtered or ALD film isn't made so, and its structure may differ.", "known_errors": "Against PySCF's r²SCAN with all electrons in 11 small molecules, the gradients at In, Ga and Zn were on average 10 to 12% too small with the usual potentials, and 2 to 4% with semicore ones, which free the next s and p shells. With either they were about 4% too small at O, and 3% too large at H. In four cells of amorphous InGaZnO₄, semicore potentials raised In's by 10%, Ga's by 9% and Zn's by 4%. No value here is corrected for that. In five defects' cells with the usual potentials, a cutoff of 600 eV or four k-points moved an element's in r²SCAN by under 1% on average. No larger cell was tried, and no second code has repeated a film.", "lab_check": "Against seven measured couplings of Zn, Ga and O in crystalline oxides and hydroxides, r²SCAN's median miss was 20%, which misses our bar of 15%, LAK's 20% and HSE06's 18%. r²SCAN's were 20 to 26% too small at three Ga, 43% at the one Zn, and up to 17% too large at three O. With semicore potentials, which we tried afterwards, its median miss was 18%. We found none at In or H, or in a film.", "series": "Quadrupole couplings: added H atoms in amorphous In–Ga–Zn oxide (In:Ga:Zn = 3:1:2)", "cell": {"name": "cell 3, site 132", "atoms_with_no_defect": "In36 Ga12 Zn24 O96", "side_Å": 13.04, "film's_density_g/cm³": 6.19}, "charge": "−1", "hydrogen_is": "a hydroxyl", "atoms_within_4_Å_of_the_defect_or_described_below,_by_their_numbers_in_this_cell,_xyz_in_Å": "H 168: 0.00 0.00 0.00; O 160: 0.73 0.67 0.06; O 137: -1.10 -1.29 0.25; Zn 62: 0.94 0.63 2.09; Zn 71: 2.35 -0.36 -0.43; Zn 59: -2.23 -0.42 -1.08; O 86: -1.12 0.78 -2.16; O 140: 1.42 -1.67 -1.60; In 28: 0.22 2.29 -1.64; In 14: -0.18 -2.76 -0.82; O 111: 0.54 -1.23 2.68; Zn 58: -1.28 -1.79 2.09; O 132: -0.60 1.67 2.78; In 30: 0.36 -0.55 -3.24; O 124: -1.22 -1.82 -2.54; O 101: -3.20 0.95 0.30; O 85: -0.94 3.24 -0.16; O 145: 1.72 1.13 -2.76; In 33: -2.10 2.51 1.34; O 167: 3.16 -1.49 0.91; Zn 55: 1.88 -2.49 1.93; Ga 37: 2.44 2.51 2.36", "about_this_form": ["Its H is bonded as at charge +1, and metals nearby trap the two further electrons. Except in Ga-rich films with no In, such forms nearly always lie over their site's form at +1 in HSE06, even with the Fermi level at the conduction edge."], "nuclei": [{"nucleus": "²H of atom 168", "is": "a hydroxyl's H", "neighbours_(and_how_many_O_each_metal_has)": "nearest O at 0.995 and 1.72 Å; its O has Zn at 1.99 Å (4 O), Zn at 2.04 Å (3 O), In at 2.40 Å (6 O)", "C_Q_MHz": {"r²SCAN": 0.207, "LAK": 0.204, "HSE06": 0.207}, "η": {"r²SCAN": 0.0, "LAK": 0.0, "HSE06": 0.0}}, {"nucleus": "¹⁷O of atom 160", "is": "a hydroxyl's O", "neighbours_(and_how_many_O_each_metal_has)": "Zn at 1.99 Å (4 O), Zn at 2.04 Å (3 O), In at 2.40 Å (6 O); H at 0.995 Å", "from_the_defect_Å": 1.0, "in_the_perfect_film": "Ga at 1.84 Å (4 O), Zn at 1.96 Å (4 O), Zn at 2.02 Å (4 O)", "moved_from_there_Å": 1.27, "in_the_perfect_film_in_r²SCAN": {"C_Q_MHz": -4.44, "η": 0.8}, "C_Q_MHz": {"r²SCAN": -4.24, "LAK": -4.59, "HSE06": -4.28}, "η": {"r²SCAN": 0.32, "LAK": 0.25, "HSE06": 0.34}}, {"nucleus": "⁷¹Ga of atom 37", "is": "a metal with a share of the trapped electrons", "neighbours": "O at 1.88, 1.94 and 2.00 Å; nearest metal Zn at 2.42 Å", "from_the_defect_Å": 4.23, "in_the_perfect_film": "O at 1.84, 1.85, 1.87 and 1.91 Å; nearest metal Zn at 2.79 Å", "moved_from_there_Å": 0.39, "s_electrons_gained_in_r²SCAN": 0.16, "in_the_perfect_film_in_r²SCAN": {"C_Q_MHz": -14.5, "η": 0.94}, "C_Q_MHz": {"r²SCAN": -28.3, "LAK": -30.0, "HSE06": -30.0}, "η": {"r²SCAN": 0.61, "LAK": 0.57, "HSE06": 0.58}}, {"nucleus": "⁶⁷Zn of atom 62", "is": "a metal with a share of the trapped electrons", "neighbours": "O at 1.98, 1.99 and 2.04 Å; nearest metal Ga at 2.42 Å", "from_the_defect_Å": 2.37, "in_the_perfect_film": "O at 1.96, 1.96, 1.98 and 2.07 Å; nearest metal Zn at 2.72 Å", "moved_from_there_Å": 0.96, "s_electrons_gained_in_r²SCAN": 0.06, "in_the_perfect_film_in_r²SCAN": {"C_Q_MHz": 19.2, "η": 0.78}, "C_Q_MHz": {"r²SCAN": -11.4, "LAK": -12.3, "HSE06": -12.8}, "η": {"r²SCAN": 0.97, "LAK": 0.89, "HSE06": 0.84}}], "other_atoms_within_4_Å": {"columns": "the atom (and its neighbours), its distance from the defect in Å, C_Q in MHz in the perfect film in r²SCAN, the same here in r²SCAN, LAK and HSE06, and η here in r²SCAN", "rows": ["O 137 (InZn2, was InZn3) 1.72 -2.54 3.48 3.22 3.67 0.66", "Zn 71 (4 O) 2.42 19.6 21.2 21.6 21.5 0.43", "Zn 59 (5 O) 2.51 13.0 16.6 17.1 17.3 0.88", "O 86 (In3Zn) 2.55 1.18 1.32 -1.23 1.37 0.96", "O 140 (In3Zn) 2.72 -1.92 2.00 1.92 2.04 0.49", "In 28 (6 O, was 5 O) 2.82 269 218 218 227 0.70", "In 14 (5 O) 2.89 -228 -266 -264 -282 0.54", "O 111 (Zn4) 3.00 0.65 -1.37 -1.41 -1.34 0.58", "Zn 58 (4 O) 3.04 17.2 -15.2 -15.4 -15.4 0.93", "O 132 (In2Zn2) 3.29 -2.13 -0.95 -1.01 -0.90 0.75", "In 30 (6 O) 3.31 203 132 129 138 0.60", "O 124 (In3Zn) 3.35 2.50 -2.92 -2.66 -3.13 0.67", "O 101 (In3Zn) 3.35 -1.21 1.57 1.55 1.65 0.76", "O 85 (In3) 3.37 4.14 4.51 4.04 4.78 0.28", "O 145 (In3, was In3Zn) 3.44 3.82 4.06 3.80 4.29 0.95", "In 33 (5 O) 3.54 374 401 396 420 0.89", "O 167 (InZn2) 3.61 2.61 2.70 2.48 2.89 0.39", "Zn 55 (4 O) 3.67 10.8 -9.0 -9.0 -9.3 0.94"]}, "run_times": ["r²SCAN ground state, with core levels and field gradients, in VASP, 2 runs (168 to 169 atoms): 530 to 746 s each on 16 vCPUs (AMD EPYC, Intel Xeon).", "LAK ground state, with core levels and field gradients, in VASP (169 atoms): 1,209 s on 16 vCPUs (AMD EPYC).", "HSE06 ground state, with core levels and field gradients, in VASP (169 atoms): 2,582 s on 16 vCPUs (Intel Xeon)."]}